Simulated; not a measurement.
{"formula": "ScRu2In", "space_group": "Fm-3m", "property": "plasma frequency and Fermi velocity", "method": {"name": "r²SCAN", "program": "The DFT code and BoltzTraP2 26.3.1", "known_error": "In our tests on 28 metals, its plasma frequencies missed the measured ones by 13% in the median and were mostly too high, most of all in the magnets Fe and FeSn, at 1.7 and 2.6 times the measured."}, "notes": ["BoltzTraP2 interpolated the bands from 120 irreducible k-points. The sums over the Fermi surface are at 300 K, without spin–orbit coupling. The plasma frequency is Drude's, unscreened. All electrons are taken to have one mean free path λ, which isn't calculated. Correlations that make electrons heavier are left out.", "These are the figures of the magnetic order that is given, and can change much with that order."], "caution": "The crystal's structure or ground state is in some doubt; see the notes after the results.", "values": {"plasma_frequency_eV": 5.03, "rms_fermi_velocity_1e5_m_per_s": 3.61, "resistivity_times_mean_free_path_1e-16_ohm_m2": 7.61, "spin_polarisation_of_current_percent": -7}, "structure": {"cell": {"a": 6.403}, "sites": [["Sc", "4a", 0, 0, 0], ["Ru", "8c", 0.25, 0.25, 0.25], ["In", "4b", 0.5, 0.5, 0.5]], "relaxed_in": "r²SCAN", "starting_structure": "a calculated one from the Alexandria database"}, "ground_state": {"method": "r²SCAN", "program": "dft", "energy_above_hull_meV_per_atom": 78, "magnetic_order": "ferromagnetic", "kind_of_order_is_decided_in_this_method": false}, "notes_on_the_results": {"notes": ["The mean plasma frequency is 3.44 eV for the majority spin and 3.67 eV for the minority spin, which add in squares. In these sums the two spins have 0.48 and 0.74 states per eV and atom, with root-mean-square velocities of 3.92 and 3.39 × 10⁵ m/s. With one relaxation time, the current's spin polarisation is 7%, in favour of the minority spin.", "The remaining notes are on the crystal's structure and ground state.", "The magnetic order is undecided, since the lowest states are too close to rank with confidence. DFT often gives a metal weak moments that the real one lacks, so this one's may not be real."]}, "run_times": {"this_property": ["r²SCAN single point with band energies, 2 runs (4 atoms, 15×15×15 k-mesh, spin-polarised): 27 s (bands at 47 k-points) and 30 s (bands at 120 k-points) on 4 vCPUs (Intel Xeon).", "r²SCAN single point with band energies (4 atoms, 15×15×15 k-mesh, bands at 320 k-points, spin-polarised): 16 s on 16 vCPUs (Intel Xeon).", "BoltzTraP2, band interpolation and Boltzmann transport, 2 runs (4 atoms, 12 bands): 8 s (47 irreducible k-points) and 10 s (120 irreducible k-points) on 4 vCPUs (AMD EPYC).", "Together these used 9.3 vCPU-minutes."]}}